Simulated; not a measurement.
{"material": "amorphous In₀.₇Ca₀.₃O₁.₃₅ on 4H-SiC", "family": "amorphous insulators on GaN and silicon carbide", "design": {"channel": "4H-SiC", "host": "In", "guest": "Ca", "share": 0.3, "nitrogen": 0}, "what": "one periodic stack of amorphous In₀.₇Ca₀.₃O₁.₃₅ and 4H-SiC(0001), with two interfaces", "formula": "Ca14In32C120H24O74Si120", "method": "Quenched from the melt with the learned potential PET-MAD, and partly relaxed in r²SCAN with the channel's inner planes held. The barriers use this stack's line-up, HSE06 edges for the channel, and dielectric-dependent PBE0 edges for the vibrating glass. The channel is two mirrored halves, whose backs are capped with hydrogen and face each other across a gap.", "check_against_measurements": {"summary": "Barriers for holes were compared with 18 photoemission values from three groups, mostly of simple oxides on GaN. A change of insulator within one group's values was 0.63 eV off, against 1.03 eV for predicting no change, but among the metal oxides alone it was hardly better than predicting no change. Barriers for electrons failed the same check (1.6 eV off, no better than no change), and oxynitrides, the interface's own dipole and the other properties are unchecked.", "properties": {"barrier for holes": {"bar": "missed, with an error in a change of 0.63 eV, where 0.5 was allowed and predicting no change gives 1.03", "least_change_taken_as_resolved": "0.65 eV"}}, "failed": {"barrier for electrons": "an error in a change of 1.63 eV, against a bar of 0.50 and 1.60 for predicting no change"}}, "known_limit": "Against 12 measured cases on GaN and SiC, ten of this method's conduction edges were within about 0.8 eV, as often high as low. MgO's was about 3 eV too low, and that of an oxide of Al and Ti 1.5 eV too high. So a change in the barrier for electrons between insulators was no better than predicting none.", "caveats": ["By our own rule, a cell is partly crystallised if its cations' strongest Bragg peak is over half a perfect crystal's. Glassy ones have 0.15 to 0.4 of it, and some lie between.", "The hybrid's gaps of these glasses can miss those of real films by about 2 eV either way. Silica's is 9.9 eV against a measured 8.9 (Afanas'ev and Stesmans, 2000), and MgO's barriers on GaN are 2.3 eV for holes and 0.1 for electrons, against a measured 1.2 and 2.8 (Supardan and colleagues, 2019)."], "quench_ps": 13.8, "partly_crystallised": false, "strongest_bragg_peak_of_the_cations": 0.408, "barriers_ev": {"electrons": null, "holes": null}, "r2scan_gap_at_one_k_point_ev": 0.112, "largest_force_left_ev_angstrom": 0.053, "structure_from_learned_potential": {"lattice_angstrom": [[9.228, 5.328, 0.0], [-9.228, 5.328, 0.0], [0.0, 0.0, 47.128]], "sites_fractional": [["Si", 0.9999, 0.5021, 0.5824], ["Si", 0.1607, 0.831, 0.5809], ["Si", 0.002, 0.0014, 0.5818], ["Si", 0.1701, 0.3329, 0.583], ["Si", 0.3323, 0.6701, 0.5825], ["Si", 0.339, 0.1691, 0.5811], ["Si", 0.5069, 0.4986, 0.5821], ["Si", 0.6649, 0.8335, 0.582], ["Si", 0.4966, 0.9987, 0.5816], ["Si", 0.6713, 0.3334, 0.5807], ["Si", 0.8327, 0.6712, 0.5816], ["Si", 0.8282, 0.1612, 0.5828], ["C", 0.1658, 0.6659, 0.5679], ["C", 0.3312, 0.9983, 0.5681], ["C", 0.1691, 0.1678, 0.5686], ["C", 0.3363, 0.5015, 0.5698], ["C", 0.4993, 0.8338, 0.5683], ["C", 0.5042, 0.3338, 0.5673], ["C", 0.6665, 0.6682, 0.5681], ["C", 0.8338, 0.9994, 0.5685], ["C", 0.6655, 0.1635, 0.568], ["C", 0.8357, 0.5043, 0.5682], ["C", 0.9981, 0.835, 0.5675], ["C", 0.9995, 0.3317, 0.5701], ["Si", 0.1664, 0.6663, 0.5283], ["Si", 0.333, 0.9996, 0.5282], ["Si", 0.1669, 0.1669, 0.5285], ["Si", 0.3338, 0.5003, 0.529], ["Si", 0.4998, 0.8333, 0.5284], ["Si", 0.5007, 0.3336, 0.5279], ["Si", 0.6665, 0.6669, 0.5283], ["Si", 0.8334, 0.9999, 0.5285], ["Si", 0.6663, 0.1657, 0.5282], ["Si", 0.834, 0.5013, 0.5283], ["Si", 0.9994, 0.8336, 0.528], ["Si", 0.9998, 0.3329, 0.5291], ["C", 0.1667, 0.5, 0.5148], ["C", 0.3333, 0.8333, 0.5148], ["C", 0.1667, 1.0, 0.5148], ["C", 0.3333, 0.3333, 0.5148], ["C", 0.5, 0.6667, 0.5148], ["C", 0.5, 0.1667, 0.5148], ["C", 0.6667, 0.5, 0.5148], ["C", 0.8333, 0.8333, 0.5148], ["C", 0.6667, 1.0, 0.5148], ["C", 0.8333, 0.3333, 0.5148], ["C", 0.0, 0.6667, 0.5148], ["C", 0.0, 0.1667, 0.5148], ["Si", 0.1667, 0.5, 0.4746], ["Si", 0.3333, 0.8333, 0.4746], ["Si", 0.1667, 1.0, 0.4746], ["Si", 0.3333, 0.3333, 0.4746], ["Si", 0.5, 0.6667, 0.4746], ["Si", 0.5, 0.1667, 0.4746], ["Si", 0.6667, 0.5, 0.4746], ["Si", 0.8333, 0.8333, 0.4746], ["Si", 0.6667, 1.0, 0.4746], ["Si", 0.8333, 0.3333, 0.4746], ["Si", 0.0, 0.6667, 0.4746], ["Si", 0.0, 0.1667, 0.4746], ["C", 0.1667, 0.6667, 0.4613], ["C", 0.3333, 0.0, 0.4613], ["C", 0.1667, 0.1667, 0.4613], ["C", 0.3333, 0.5, 0.4613], ["C", 0.5, 0.8333, 0.4613], ["C", 0.5, 0.3333, 0.4613], ["C", 0.6667, 0.6667, 0.4613], ["C", 0.8333, 0.0, 0.4613], ["C", 0.6667, 0.1667, 0.4613], ["C", 0.8333, 0.5, 0.4613], ["C", 0.0, 0.8333, 0.4613], ["C", 0.0, 0.3333, 0.4613], ["Si", 0.1667, 0.6667, 0.4212], ["Si", 0.3333, 0.0, 0.4212], ["Si", 0.1667, 0.1667, 0.4212], ["Si", 0.3333, 0.5, 0.4212], ["Si", 0.5, 0.8333, 0.4212], ["Si", 0.5, 0.3333, 0.4212], ["Si", 0.6667, 0.6667, 0.4212], ["Si", 0.8333, 0.0, 0.4212], ["Si", 0.6667, 0.1667, 0.4212], ["Si", 0.8333, 0.5, 0.4212], ["Si", 0.0, 0.8333, 0.4212], ["Si", 0.0, 0.3333, 0.4212], ["C", 1.0, 0.5, 0.408], ["C", 0.1667, 0.8333, 0.408], ["C", 0.0, 0.0, 0.408], ["C", 0.1667, 0.3333, 0.408], ["C", 0.3333, 0.6667, 0.408], ["C", 0.3333, 0.1667, 0.408], ["C", 0.5, 0.5, 0.408], ["C", 0.6667, 0.8333, 0.408], ["C", 0.5, 1.0, 0.408], ["C", 0.6667, 0.3333, 0.408], ["C", 0.8333, 0.6667, 0.408], ["C", 0.8333, 0.1667, 0.408], ["Si", 1.0, 0.5, 0.3678], ["Si", 0.1667, 0.8333, 0.3678], ["Si", 0.0, 0.0, 0.3678], ["Si", 0.1667, 0.3333, 0.3678], ["Si", 0.3333, 0.6667, 0.3678], ["Si", 0.3333, 0.1667, 0.3678], ["Si", 0.5, 0.5, 0.3678], ["Si", 0.6667, 0.8333, 0.3678], ["Si", 0.5, 1.0, 0.3678], ["Si", 0.6667, 0.3333, 0.3678], ["Si", 0.8333, 0.6667, 0.3678], ["Si", 0.8333, 0.1667, 0.3678], ["C", 0.1667, 0.6667, 0.3544], ["C", 0.3333, 0.0, 0.3544], ["C", 0.1667, 0.1667, 0.3544], ["C", 0.3333, 0.5, 0.3544], ["C", 0.5, 0.8333, 0.3544], ["C", 0.5, 0.3333, 0.3544], ["C", 0.6667, 0.6667, 0.3544], ["C", 0.8333, 0.0, 0.3544], ["C", 0.6667, 0.1667, 0.3544], ["C", 0.8333, 0.5, 0.3544], ["C", 0.0, 0.8333, 0.3544], ["C", 0.0, 0.3333, 0.3544], ["H", 0.1667, 0.6667, 0.3317], ["H", 0.3333, 0.0, 0.3317], ["H", 0.1667, 0.1667, 0.3317], ["H", 0.3333, 0.5, 0.3317], ["H", 0.5, 0.8333, 0.3317], ["H", 0.5, 0.3333, 0.3317], ["H", 0.6667, 0.6667, 0.3317], ["H", 0.8333, 0.0, 0.3317], ["H", 0.6667, 0.1667, 0.3317], ["H", 0.8333, 0.5, 0.3317], ["H", 0.0, 0.8333, 0.3317], ["H", 0.0, 0.3333, 0.3317], ["Si", 0.0093, 0.5022, 0.0003], ["Si", 0.1643, 0.834, 0.9997], ["Si", 0.9972, 0.0053, 0.999], ["Si", 0.1723, 0.3358, 0.9993], ["Si", 0.3359, 0.6679, 0.0008], ["Si", 0.3316, 0.1665, 0.9979], ["Si", 0.5023, 0.502, 0.998], ["Si", 0.6662, 0.841, 0.9992], ["Si", 0.4966, 0.0005, 0.0005], ["Si", 0.6665, 0.334, 0.9992], ["Si", 0.8354, 0.6711, 0.9993], ["Si", 0.833, 0.1706, 0.9996], ["C", 0.1691, 0.6699, 0.014], ["C", 0.3312, 0.0014, 0.0132], ["C", 0.1674, 0.1673, 0.013], ["C", 0.3373, 0.5015, 0.0135], ["C", 0.5008, 0.8363, 0.014], ["C", 0.5001, 0.3342, 0.0121], ["C", 0.6678, 0.6711, 0.0119], ["C", 0.8321, 0.0039, 0.0134], ["C", 0.6657, 0.1687, 0.0131], ["C", 0.8362, 0.5021, 0.0121], ["C", 0.9986, 0.8368, 0.0129], ["C", 0.0026, 0.3336, 0.0133], ["Si", 0.1671, 0.6673, 0.0535], ["Si", 0.3327, 0.0004, 0.0531], ["Si", 0.167, 0.1666, 0.0528], ["Si", 0.3343, 0.4999, 0.0531], ["Si", 0.5004, 0.8339, 0.0535], ["Si", 0.4995, 0.3332, 0.0526], ["Si", 0.6666, 0.6675, 0.0526], ["Si", 0.8331, 0.0007, 0.0532], ["Si", 0.6665, 0.1671, 0.0532], ["Si", 0.8338, 0.5004, 0.0528], ["Si", 0.9996, 0.8341, 0.053], ["Si", 0.0006, 0.3331, 0.0531], ["C", 0.1667, 0.5, 0.0667], ["C", 0.3333, 0.8333, 0.0667], ["C", 0.1667, 1.0, 0.0667], ["C", 0.3333, 0.3333, 0.0667], ["C", 0.5, 0.6667, 0.0667], ["C", 0.5, 0.1667, 0.0667], ["C", 0.6667, 0.5, 0.0667], ["C", 0.8333, 0.8333, 0.0667], ["C", 0.6667, 1.0, 0.0667], ["C", 0.8333, 0.3333, 0.0667], ["C", 0.0, 0.6667, 0.0667], ["C", 0.0, 0.1667, 0.0667], ["Si", 0.1667, 0.5, 0.1069], ["Si", 0.3333, 0.8333, 0.1069], ["Si", 0.1667, 1.0, 0.1069], ["Si", 0.3333, 0.3333, 0.1069], ["Si", 0.5, 0.6667, 0.1069], ["Si", 0.5, 0.1667, 0.1069], ["Si", 0.6667, 0.5, 0.1069], ["Si", 0.8333, 0.8333, 0.1069], ["Si", 0.6667, 1.0, 0.1069], ["Si", 0.8333, 0.3333, 0.1069], ["Si", 0.0, 0.6667, 0.1069], ["Si", 0.0, 0.1667, 0.1069], ["C", 0.1667, 0.6667, 0.1202], ["C", 0.3333, 0.0, 0.1202], ["C", 0.1667, 0.1667, 0.1202], ["C", 0.3333, 0.5, 0.1202], ["C", 0.5, 0.8333, 0.1202], ["C", 0.5, 0.3333, 0.1202], ["C", 0.6667, 0.6667, 0.1202], ["C", 0.8333, 0.0, 0.1202], ["C", 0.6667, 0.1667, 0.1202], ["C", 0.8333, 0.5, 0.1202], ["C", 0.0, 0.8333, 0.1202], ["C", 0.0, 0.3333, 0.1202], ["Si", 0.1667, 0.6667, 0.1603], ["Si", 0.3333, 0.0, 0.1603], ["Si", 0.1667, 0.1667, 0.1603], ["Si", 0.3333, 0.5, 0.1603], ["Si", 0.5, 0.8333, 0.1603], ["Si", 0.5, 0.3333, 0.1603], ["Si", 0.6667, 0.6667, 0.1603], ["Si", 0.8333, 0.0, 0.1603], ["Si", 0.6667, 0.1667, 0.1603], ["Si", 0.8333, 0.5, 0.1603], ["Si", 0.0, 0.8333, 0.1603], ["Si", 0.0, 0.3333, 0.1603], ["C", 1.0, 0.5, 0.1735], ["C", 0.1667, 0.8333, 0.1735], ["C", 0.0, 0.0, 0.1735], ["C", 0.1667, 0.3333, 0.1735], ["C", 0.3333, 0.6667, 0.1735], ["C", 0.3333, 0.1667, 0.1735], ["C", 0.5, 0.5, 0.1735], ["C", 0.6667, 0.8333, 0.1735], ["C", 0.5, 1.0, 0.1735], ["C", 0.6667, 0.3333, 0.1735], ["C", 0.8333, 0.6667, 0.1735], ["C", 0.8333, 0.1667, 0.1735], ["Si", 1.0, 0.5, 0.2137], ["Si", 0.1667, 0.8333, 0.2137], ["Si", 0.0, 0.0, 0.2137], ["Si", 0.1667, 0.3333, 0.2137], ["Si", 0.3333, 0.6667, 0.2137], ["Si", 0.3333, 0.1667, 0.2137], ["Si", 0.5, 0.5, 0.2137], ["Si", 0.6667, 0.8333, 0.2137], ["Si", 0.5, 1.0, 0.2137], ["Si", 0.6667, 0.3333, 0.2137], ["Si", 0.8333, 0.6667, 0.2137], ["Si", 0.8333, 0.1667, 0.2137], ["C", 0.1667, 0.6667, 0.2271], ["C", 0.3333, 0.0, 0.2271], ["C", 0.1667, 0.1667, 0.2271], ["C", 0.3333, 0.5, 0.2271], ["C", 0.5, 0.8333, 0.2271], ["C", 0.5, 0.3333, 0.2271], ["C", 0.6667, 0.6667, 0.2271], ["C", 0.8333, 0.0, 0.2271], ["C", 0.6667, 0.1667, 0.2271], ["C", 0.8333, 0.5, 0.2271], ["C", 0.0, 0.8333, 0.2271], ["C", 0.0, 0.3333, 0.2271], ["H", 0.1667, 0.6667, 0.2498], ["H", 0.3333, 0.0, 0.2498], ["H", 0.1667, 0.1667, 0.2498], ["H", 0.3333, 0.5, 0.2498], ["H", 0.5, 0.8333, 0.2498], ["H", 0.5, 0.3333, 0.2498], ["H", 0.6667, 0.6667, 0.2498], ["H", 0.8333, 0.0, 0.2498], ["H", 0.6667, 0.1667, 0.2498], ["H", 0.8333, 0.5, 0.2498], ["H", 0.0, 0.8333, 0.2498], ["H", 0.0, 0.3333, 0.2498], ["O", 0.948, 0.0913, 0.8399], ["Ca", 0.1266, 0.2755, 0.8666], ["O", 0.8609, 0.1826, 0.7296], ["Ca", 0.3359, 0.5158, 0.9358], ["O", 0.7513, 0.0174, 0.7851], ["O", 0.2438, 0.9937, 0.6644], ["O", 0.3018, 0.2639, 0.8344], ["O", 0.3477, 0.709, 0.7342], ["O", 0.8361, 0.7, 0.7728], ["O", 0.5309, 0.5251, 0.9043], ["O", 0.9983, 0.5032, 0.6172], ["O", 0.4593, 0.7559, 0.9084], ["O", 0.4384, 0.9105, 0.678], ["O", 0.5319, 0.0592, 0.907], ["In", 0.4495, 0.4506, 0.8069], ["O", 0.1522, 0.4193, 0.9034], ["O", 0.873, 0.3799, 0.7843], ["In", 0.8334, 0.8713, 0.6438], ["O", 0.5229, 0.4934, 0.6164], ["Ca", 0.7445, 0.6072, 0.7069], ["O", 0.8364, 0.6694, 0.9637], ["O", 0.0332, 0.1454, 0.6678], ["O", 0.5785, 0.5715, 0.8431], ["O", 0.0678, 0.0673, 0.8964], ["O", 0.1792, 0.7628, 0.8959], ["In", 0.1088, 0.0936, 0.8129], ["In", 0.8449, 0.9752, 0.8769], ["O", 0.2588, 0.4544, 0.7897], ["O", 0.2779, 0.0636, 0.7864], ["In", 0.7708, 0.2973, 0.7067], ["O", 0.8154, 0.1475, 0.6176], ["O", 0.6654, 0.8553, 0.9642], ["Ca", 0.9889, 0.3204, 0.6426], ["In", 0.4675, 0.2071, 0.8423], ["O", 0.2464, 0.031, 0.7229], ["O", 0.1393, 0.8187, 0.6149], ["In", 0.326, 0.66, 0.8053], ["O", 0.0779, 0.7107, 0.7274], ["O", 0.6596, 0.1739, 0.8403], ["In", 0.1673, 0.6005, 0.7034], ["O", 0.8159, 0.7703, 0.8886], ["O", 0.7538, 0.482, 0.6707], ["O", 0.2251, 0.3427, 0.7295], ["O", 0.9893, 0.0154, 0.9647], ["In", 0.8233, 0.3918, 0.8266], ["O", 0.6701, 0.3377, 0.9638], ["In", 0.2953, 0.8349, 0.6423], ["Ca", 0.6855, 0.7052, 0.9356], ["Ca", 0.3363, 0.9061, 0.7523], ["O", 0.3283, 0.9866, 0.8525], ["O", 0.8307, 0.6868, 0.6164], ["Ca", 0.8015, 0.716, 0.8186], ["O", 0.1534, 0.6983, 0.7886], ["O", 0.592, 0.6776, 0.7243], ["O", 0.9914, 0.3969, 0.6898], ["O", 0.1775, 0.3305, 0.6182], ["O", 0.3396, 0.6682, 0.9668], ["O", 0.5797, 0.3112, 0.8794], ["In", 0.4911, 0.6526, 0.8729], ["In", 0.653, 0.0193, 0.9397], ["In", 0.9584, 0.6047, 0.7642], ["O", 0.157, 0.8332, 0.9654], ["In", 0.9306, 0.6157, 0.6446], ["In", 0.2003, 0.1466, 0.6446], ["O", 0.8675, 0.585, 0.8458], ["In", 0.3919, 0.5416, 0.7486], ["In", 0.0754, 0.5434, 0.8843], ["O", 0.3289, 0.1625, 0.9631], ["O", 0.6383, 0.1934, 0.6718], ["In", 0.2298, 0.8861, 0.8133], ["O", 0.4284, 0.8914, 0.8005], ["O", 0.5314, 0.6704, 0.7887], ["In", 0.5713, 0.3556, 0.6439], ["Ca", 0.4982, 0.3115, 0.933], ["O", 0.8266, 0.1739, 0.9648], ["In", 0.7059, 0.5393, 0.8773], ["Ca", 0.0113, 0.2135, 0.9354], ["In", 0.2513, 0.184, 0.7521], ["O", 0.8502, 0.4696, 0.9038], ["O", 0.3569, 0.1817, 0.6152], ["Ca", 0.3143, 0.8117, 0.9394], ["O", 0.0088, 0.0066, 0.6169], ["O", 0.9012, 0.7835, 0.6759], ["Ca", 0.3666, 0.5216, 0.641], ["O", 0.7796, 0.4536, 0.7358], ["O", 0.6211, 0.8836, 0.8581], ["In", 0.0983, 0.8627, 0.6955], ["O", 0.488, 0.996, 0.966], ["O", 0.1834, 0.3403, 0.9653], ["O", 0.4514, 0.3771, 0.7625], ["O", 0.7016, 0.9083, 0.6729], ["In", 0.4107, 0.8791, 0.8782], ["O", 0.4008, 0.2895, 0.6715], ["O", 0.3289, 0.6793, 0.6171], ["In", 0.6389, 0.0261, 0.6469], ["In", 0.6334, 0.9871, 0.82], ["In", 0.0448, 0.24, 0.7053], ["Ca", 0.0633, 0.8649, 0.8735], ["In", 0.8618, 0.5047, 0.9465], ["O", 0.6904, 0.3321, 0.6144], ["In", 0.5089, 0.7754, 0.697], ["O", 0.1175, 0.6983, 0.6697], ["O", 0.0416, 0.8832, 0.8268], ["O", 0.6631, 0.8396, 0.6167], ["In", 0.6143, 0.3182, 0.7644], ["In", 0.7295, 0.2325, 0.8851], ["O", 0.4832, 0.9909, 0.6166], ["Ca", 0.137, 0.992, 0.9388], ["O", 0.313, 0.6609, 0.8513], ["O", 0.9435, 0.3614, 0.8591], ["O", 0.0255, 0.5026, 0.9657], ["O", 0.3289, 0.5878, 0.6815], ["Ca", 0.7236, 0.8236, 0.7607], ["O", 0.052, 0.1264, 0.7727], ["O", 0.5113, 0.5034, 0.9631], ["O", 0.8104, 0.1083, 0.9052], ["In", 0.4275, 0.1173, 0.6919], ["O", 0.6035, 0.3571, 0.8084], ["O", 0.5496, 0.159, 0.7325], ["In", 0.919, 0.2165, 0.7722]]}, "structure_after_r2scan": {"lattice_angstrom": [[9.228, 5.328, 0.0], [-9.228, 5.328, 0.0], [0.0, 0.0, 47.128]], "sites_fractional": [["Si", 0.0014, 0.5006, 0.5818], ["Si", 0.1604, 0.8295, 0.5808], ["Si", 0.0015, 0.9995, 0.5815], ["Si", 0.1703, 0.3312, 0.5828], ["Si", 0.3326, 0.6705, 0.5824], ["Si", 0.3389, 0.1678, 0.5809], ["Si", 0.5075, 0.4977, 0.5822], ["Si", 0.666, 0.8335, 0.5814], ["Si", 0.4953, 0.9973, 0.5816], ["Si", 0.6731, 0.3338, 0.5806], ["Si", 0.8332, 0.67, 0.5815], ["Si", 0.8299, 0.1614, 0.5818], ["C", 0.1665, 0.6655, 0.5678], ["C", 0.3308, 0.9975, 0.5682], ["C", 0.1693, 0.1664, 0.5687], ["C", 0.3368, 0.5012, 0.5704], ["C", 0.4998, 0.8337, 0.5684], ["C", 0.5047, 0.3329, 0.5676], ["C", 0.6667, 0.6673, 0.5683], ["C", 0.8343, 0.9988, 0.5683], ["C", 0.6652, 0.163, 0.5683], ["C", 0.8368, 0.5037, 0.5682], ["C", 0.998, 0.8337, 0.5675], ["C", 0.0007, 0.331, 0.5698], ["Si", 0.1666, 0.6663, 0.5281], ["Si", 0.3329, 0.9994, 0.5281], ["Si", 0.1669, 0.1665, 0.5283], ["Si", 0.334, 0.5004, 0.529], ["Si", 0.4998, 0.8333, 0.5282], ["Si", 0.5009, 0.3334, 0.5279], ["Si", 0.6666, 0.6667, 0.5282], ["Si", 0.8335, 0.9997, 0.5282], ["Si", 0.666, 0.1654, 0.5281], ["Si", 0.8343, 0.5013, 0.5281], ["Si", 0.9993, 0.8333, 0.5279], ["Si", 0.0002, 0.3327, 0.5287], ["C", 0.1667, 0.5, 0.5148], ["C", 0.3333, 0.8333, 0.5148], ["C", 0.1667, 1.0, 0.5148], ["C", 0.3333, 0.3333, 0.5148], ["C", 0.5, 0.6667, 0.5148], ["C", 0.5, 0.1667, 0.5148], ["C", 0.6667, 0.5, 0.5148], ["C", 0.8333, 0.8333, 0.5148], ["C", 0.6667, 1.0, 0.5148], ["C", 0.8333, 0.3333, 0.5148], ["C", 0.0, 0.6667, 0.5148], ["C", 0.0, 0.1667, 0.5148], ["Si", 0.1667, 0.5, 0.4746], ["Si", 0.3333, 0.8333, 0.4746], ["Si", 0.1667, 1.0, 0.4746], ["Si", 0.3333, 0.3333, 0.4746], ["Si", 0.5, 0.6667, 0.4746], ["Si", 0.5, 0.1667, 0.4746], ["Si", 0.6667, 0.5, 0.4746], ["Si", 0.8333, 0.8333, 0.4746], ["Si", 0.6667, 1.0, 0.4746], ["Si", 0.8333, 0.3333, 0.4746], ["Si", 0.0, 0.6667, 0.4746], ["Si", 0.0, 0.1667, 0.4746], ["C", 0.1667, 0.6667, 0.4613], ["C", 0.3333, 0.0, 0.4613], ["C", 0.1667, 0.1667, 0.4613], ["C", 0.3333, 0.5, 0.4613], ["C", 0.5, 0.8333, 0.4613], ["C", 0.5, 0.3333, 0.4613], ["C", 0.6667, 0.6667, 0.4613], ["C", 0.8333, 0.0, 0.4613], ["C", 0.6667, 0.1667, 0.4613], ["C", 0.8333, 0.5, 0.4613], ["C", 0.0, 0.8333, 0.4613], ["C", 0.0, 0.3333, 0.4613], ["Si", 0.1667, 0.6667, 0.4212], ["Si", 0.3333, 0.0, 0.4212], ["Si", 0.1667, 0.1667, 0.4212], ["Si", 0.3333, 0.5, 0.4212], ["Si", 0.5, 0.8333, 0.4212], ["Si", 0.5, 0.3333, 0.4212], ["Si", 0.6667, 0.6667, 0.4212], ["Si", 0.8333, 0.0, 0.4212], ["Si", 0.6667, 0.1667, 0.4212], ["Si", 0.8333, 0.5, 0.4212], ["Si", 0.0, 0.8333, 0.4212], ["Si", 0.0, 0.3333, 0.4212], ["C", 1.0, 0.5, 0.408], ["C", 0.1667, 0.8333, 0.408], ["C", 0.0, 0.0, 0.408], ["C", 0.1667, 0.3333, 0.408], ["C", 0.3333, 0.6667, 0.408], ["C", 0.3333, 0.1667, 0.408], ["C", 0.5, 0.5, 0.408], ["C", 0.6667, 0.8333, 0.408], ["C", 0.5, 1.0, 0.408], ["C", 0.6667, 0.3333, 0.408], ["C", 0.8333, 0.6667, 0.408], ["C", 0.8333, 0.1667, 0.408], ["Si", 1.0, 0.5, 0.3678], ["Si", 0.1667, 0.8333, 0.3678], ["Si", 0.0, 0.0, 0.3678], ["Si", 0.1667, 0.3333, 0.3678], ["Si", 0.3333, 0.6667, 0.3678], ["Si", 0.3333, 0.1667, 0.3678], ["Si", 0.5, 0.5, 0.3678], ["Si", 0.6667, 0.8333, 0.3678], ["Si", 0.5, 1.0, 0.3678], ["Si", 0.6667, 0.3333, 0.3678], ["Si", 0.8333, 0.6667, 0.3678], ["Si", 0.8333, 0.1667, 0.3678], ["C", 0.1667, 0.6667, 0.3544], ["C", 0.3333, 0.0, 0.3544], ["C", 0.1667, 0.1667, 0.3544], ["C", 0.3333, 0.5, 0.3544], ["C", 0.5, 0.8333, 0.3544], ["C", 0.5, 0.3333, 0.3544], ["C", 0.6667, 0.6667, 0.3544], ["C", 0.8333, 0.0, 0.3544], ["C", 0.6667, 0.1667, 0.3544], ["C", 0.8333, 0.5, 0.3544], ["C", 0.0, 0.8333, 0.3544], ["C", 0.0, 0.3333, 0.3544], ["H", 0.1667, 0.6667, 0.3317], ["H", 0.3333, 0.0, 0.3317], ["H", 0.1667, 0.1667, 0.3317], ["H", 0.3333, 0.5, 0.3317], ["H", 0.5, 0.8333, 0.3317], ["H", 0.5, 0.3333, 0.3317], ["H", 0.6667, 0.6667, 0.3317], ["H", 0.8333, 0.0, 0.3317], ["H", 0.6667, 0.1667, 0.3317], ["H", 0.8333, 0.5, 0.3317], ["H", 0.0, 0.8333, 0.3317], ["H", 0.0, 0.3333, 0.3317], ["Si", 0.0081, 0.5001, 0.0004], ["Si", 0.1629, 0.8317, 0.9998], ["Si", 0.9956, 0.0033, 0.9995], ["Si", 0.1688, 0.3328, 0.9996], ["Si", 0.3342, 0.6663, 0.0007], ["Si", 0.3288, 0.1639, 0.9987], ["Si", 0.4992, 0.4998, 0.9985], ["Si", 0.6645, 0.8375, 0.9996], ["Si", 0.4944, 0.9983, 0.0007], ["Si", 0.6641, 0.3315, 0.9999], ["Si", 0.8332, 0.6703, 0.9997], ["Si", 0.8302, 0.168, 0.0001], ["C", 0.1678, 0.6681, 0.0138], ["C", 0.3294, 0.9991, 0.0132], ["C", 0.1653, 0.1656, 0.0132], ["C", 0.3344, 0.4995, 0.0133], ["C", 0.4991, 0.8344, 0.0138], ["C", 0.4978, 0.3323, 0.0122], ["C", 0.6654, 0.6685, 0.0121], ["C", 0.8302, 0.0016, 0.0134], ["C", 0.6634, 0.1662, 0.0133], ["C", 0.8349, 0.5009, 0.012], ["C", 0.9977, 0.8353, 0.0128], ["C", 0.0001, 0.3314, 0.0133], ["Si", 0.1671, 0.6671, 0.0535], ["Si", 0.3324, 0.9999, 0.0532], ["Si", 0.1666, 0.1664, 0.0531], ["Si", 0.3338, 0.4997, 0.0532], ["Si", 0.5001, 0.8335, 0.0535], ["Si", 0.499, 0.3328, 0.0528], ["Si", 0.6663, 0.6672, 0.0529], ["Si", 0.8329, 0.0003, 0.0533], ["Si", 0.666, 0.1665, 0.0534], ["Si", 0.8338, 0.5003, 0.0529], ["Si", 0.9997, 0.834, 0.0531], ["Si", 0.0002, 0.3327, 0.0533], ["C", 0.1667, 0.5, 0.0667], ["C", 0.3333, 0.8333, 0.0667], ["C", 0.1667, 1.0, 0.0667], ["C", 0.3333, 0.3333, 0.0667], ["C", 0.5, 0.6667, 0.0667], ["C", 0.5, 0.1667, 0.0667], ["C", 0.6667, 0.5, 0.0667], ["C", 0.8333, 0.8333, 0.0667], ["C", 0.6667, 1.0, 0.0667], ["C", 0.8333, 0.3333, 0.0667], ["C", 0.0, 0.6667, 0.0667], ["C", 0.0, 0.1667, 0.0667], ["Si", 0.1667, 0.5, 0.1069], ["Si", 0.3333, 0.8333, 0.1069], ["Si", 0.1667, 1.0, 0.1069], ["Si", 0.3333, 0.3333, 0.1069], ["Si", 0.5, 0.6667, 0.1069], ["Si", 0.5, 0.1667, 0.1069], ["Si", 0.6667, 0.5, 0.1069], ["Si", 0.8333, 0.8333, 0.1069], ["Si", 0.6667, 1.0, 0.1069], ["Si", 0.8333, 0.3333, 0.1069], ["Si", 0.0, 0.6667, 0.1069], ["Si", 0.0, 0.1667, 0.1069], ["C", 0.1667, 0.6667, 0.1202], ["C", 0.3333, 0.0, 0.1202], ["C", 0.1667, 0.1667, 0.1202], ["C", 0.3333, 0.5, 0.1202], ["C", 0.5, 0.8333, 0.1202], ["C", 0.5, 0.3333, 0.1202], ["C", 0.6667, 0.6667, 0.1202], ["C", 0.8333, 0.0, 0.1202], ["C", 0.6667, 0.1667, 0.1202], ["C", 0.8333, 0.5, 0.1202], ["C", 0.0, 0.8333, 0.1202], ["C", 0.0, 0.3333, 0.1202], ["Si", 0.1667, 0.6667, 0.1603], ["Si", 0.3333, 0.0, 0.1603], ["Si", 0.1667, 0.1667, 0.1603], ["Si", 0.3333, 0.5, 0.1603], ["Si", 0.5, 0.8333, 0.1603], ["Si", 0.5, 0.3333, 0.1603], ["Si", 0.6667, 0.6667, 0.1603], ["Si", 0.8333, 0.0, 0.1603], ["Si", 0.6667, 0.1667, 0.1603], ["Si", 0.8333, 0.5, 0.1603], ["Si", 0.0, 0.8333, 0.1603], ["Si", 0.0, 0.3333, 0.1603], ["C", 1.0, 0.5, 0.1735], ["C", 0.1667, 0.8333, 0.1735], ["C", 0.0, 0.0, 0.1735], ["C", 0.1667, 0.3333, 0.1735], ["C", 0.3333, 0.6667, 0.1735], ["C", 0.3333, 0.1667, 0.1735], ["C", 0.5, 0.5, 0.1735], ["C", 0.6667, 0.8333, 0.1735], ["C", 0.5, 1.0, 0.1735], ["C", 0.6667, 0.3333, 0.1735], ["C", 0.8333, 0.6667, 0.1735], ["C", 0.8333, 0.1667, 0.1735], ["Si", 1.0, 0.5, 0.2137], ["Si", 0.1667, 0.8333, 0.2137], ["Si", 0.0, 0.0, 0.2137], ["Si", 0.1667, 0.3333, 0.2137], ["Si", 0.3333, 0.6667, 0.2137], ["Si", 0.3333, 0.1667, 0.2137], ["Si", 0.5, 0.5, 0.2137], ["Si", 0.6667, 0.8333, 0.2137], ["Si", 0.5, 1.0, 0.2137], ["Si", 0.6667, 0.3333, 0.2137], ["Si", 0.8333, 0.6667, 0.2137], ["Si", 0.8333, 0.1667, 0.2137], ["C", 0.1667, 0.6667, 0.2271], ["C", 0.3333, 0.0, 0.2271], ["C", 0.1667, 0.1667, 0.2271], ["C", 0.3333, 0.5, 0.2271], ["C", 0.5, 0.8333, 0.2271], ["C", 0.5, 0.3333, 0.2271], ["C", 0.6667, 0.6667, 0.2271], ["C", 0.8333, 0.0, 0.2271], ["C", 0.6667, 0.1667, 0.2271], ["C", 0.8333, 0.5, 0.2271], ["C", 0.0, 0.8333, 0.2271], ["C", 0.0, 0.3333, 0.2271], ["H", 0.1667, 0.6667, 0.2498], ["H", 0.3333, 0.0, 0.2498], ["H", 0.1667, 0.1667, 0.2498], ["H", 0.3333, 0.5, 0.2498], ["H", 0.5, 0.8333, 0.2498], ["H", 0.5, 0.3333, 0.2498], ["H", 0.6667, 0.6667, 0.2498], ["H", 0.8333, 0.0, 0.2498], ["H", 0.6667, 0.1667, 0.2498], ["H", 0.8333, 0.5, 0.2498], ["H", 0.0, 0.8333, 0.2498], ["H", 0.0, 0.3333, 0.2498], ["O", 0.9477, 0.0859, 0.8397], ["Ca", 0.1277, 0.2545, 0.8677], ["O", 0.8509, 0.1709, 0.7281], ["Ca", 0.3237, 0.5058, 0.9362], ["O", 0.7319, 0.9884, 0.7834], ["O", 0.2322, 0.9831, 0.664], ["O", 0.2919, 0.2396, 0.8338], ["O", 0.3345, 0.6817, 0.736], ["O", 0.8236, 0.6717, 0.774], ["O", 0.5253, 0.5009, 0.9043], ["O", 0.0018, 0.4971, 0.6167], ["O", 0.4432, 0.7211, 0.9068], ["O", 0.3929, 0.8782, 0.6861], ["O", 0.5081, 0.0128, 0.9057], ["In", 0.4408, 0.4265, 0.8067], ["O", 0.1335, 0.394, 0.9035], ["O", 0.8509, 0.3501, 0.7837], ["In", 0.832, 0.8602, 0.6437], ["O", 0.523, 0.4905, 0.6169], ["Ca", 0.7234, 0.5823, 0.7051], ["O", 0.8315, 0.67, 0.964], ["O", 0.023, 0.131, 0.6676], ["O", 0.5683, 0.5393, 0.843], ["O", 0.0595, 0.0422, 0.8953], ["O", 0.1628, 0.7283, 0.8953], ["In", 0.0954, 0.073, 0.8125], ["In", 0.8417, 0.9592, 0.8758], ["O", 0.2506, 0.4274, 0.789], ["O", 0.2605, 0.04, 0.7864], ["In", 0.7648, 0.2882, 0.7035], ["O", 0.8209, 0.1499, 0.6169], ["O", 0.6626, 0.8461, 0.9643], ["Ca", 0.9927, 0.3167, 0.6422], ["In", 0.4495, 0.1743, 0.841], ["O", 0.2338, 0.0139, 0.7227], ["O", 0.1376, 0.816, 0.6148], ["In", 0.3094, 0.6323, 0.8034], ["O", 0.0795, 0.7016, 0.7282], ["O", 0.6348, 0.1351, 0.8374], ["In", 0.1656, 0.5949, 0.7024], ["O", 0.7975, 0.7478, 0.8859], ["O", 0.7455, 0.4544, 0.6708], ["O", 0.2186, 0.3217, 0.7288], ["O", 0.9872, 0.0117, 0.965], ["In", 0.8032, 0.3615, 0.8266], ["O", 0.6669, 0.3336, 0.9644], ["In", 0.2882, 0.8291, 0.6429], ["Ca", 0.6741, 0.6918, 0.9357], ["Ca", 0.3358, 0.8927, 0.749], ["O", 0.3105, 0.9518, 0.851], ["O", 0.8292, 0.6823, 0.6168], ["Ca", 0.7894, 0.6883, 0.8199], ["O", 0.1225, 0.6548, 0.7919], ["O", 0.5821, 0.6609, 0.7241], ["O", 0.9905, 0.3881, 0.6894], ["O", 0.1781, 0.3261, 0.6182], ["O", 0.3388, 0.666, 0.9665], ["O", 0.5714, 0.2797, 0.8775], ["In", 0.4974, 0.6362, 0.872], ["In", 0.6485, 0.0084, 0.9412], ["In", 0.9484, 0.5828, 0.7631], ["O", 0.1553, 0.8282, 0.9652], ["In", 0.9155, 0.5913, 0.6433], ["In", 0.1934, 0.1384, 0.6439], ["O", 0.8587, 0.5584, 0.8462], ["In", 0.3833, 0.5179, 0.7479], ["In", 0.0368, 0.5047, 0.8873], ["O", 0.3227, 0.1574, 0.9637], ["O", 0.6234, 0.1609, 0.6712], ["In", 0.2077, 0.8564, 0.8116], ["O", 0.4057, 0.862, 0.7972], ["O", 0.5222, 0.6482, 0.7891], ["In", 0.5557, 0.335, 0.6423], ["Ca", 0.4936, 0.3102, 0.9359], ["O", 0.8211, 0.1699, 0.9651], ["In", 0.6955, 0.5093, 0.878], ["Ca", 0.0006, 0.2007, 0.9369], ["In", 0.2402, 0.1638, 0.7521], ["O", 0.8398, 0.4747, 0.906], ["O", 0.3562, 0.1793, 0.6155], ["Ca", 0.3119, 0.8068, 0.9391], ["O", 0.0055, 0.0018, 0.6168], ["O", 0.8852, 0.7688, 0.6776], ["Ca", 0.366, 0.5229, 0.6396], ["O", 0.7736, 0.439, 0.7343], ["O", 0.6249, 0.863, 0.8562], ["In", 0.0879, 0.8458, 0.6949], ["O", 0.4837, 0.9926, 0.9659], ["O", 0.1757, 0.3332, 0.9654], ["O", 0.4439, 0.3554, 0.7621], ["O", 0.683, 0.8888, 0.6719], ["In", 0.3816, 0.8335, 0.8768], ["O", 0.3988, 0.2764, 0.6726], ["O", 0.3296, 0.6815, 0.6173], ["In", 0.6461, 0.0154, 0.6431], ["In", 0.6068, 0.9467, 0.8178], ["In", 0.0374, 0.2282, 0.7049], ["Ca", 0.0454, 0.8313, 0.8737], ["In", 0.8577, 0.5042, 0.9487], ["O", 0.6969, 0.3385, 0.6146], ["In", 0.5001, 0.764, 0.6978], ["O", 0.1022, 0.683, 0.6688], ["O", 0.0257, 0.8626, 0.8271], ["O", 0.6652, 0.8408, 0.6164], ["In", 0.6116, 0.3019, 0.7637], ["In", 0.6946, 0.1749, 0.8822], ["O", 0.4791, 0.9886, 0.6171], ["Ca", 0.1341, 0.9871, 0.9396], ["O", 0.3219, 0.6444, 0.8486], ["O", 0.9063, 0.3244, 0.8614], ["O", 0.0241, 0.4991, 0.9656], ["O", 0.3254, 0.5751, 0.6814], ["Ca", 0.7145, 0.7949, 0.7612], ["O", 0.0374, 0.1048, 0.772], ["O", 0.5048, 0.4994, 0.9634], ["O", 0.7972, 0.0816, 0.9057], ["In", 0.4171, 0.0993, 0.692], ["O", 0.5907, 0.3306, 0.8078], ["O", 0.5404, 0.1429, 0.7322], ["In", 0.897, 0.1871, 0.771]]}, "definitions": "The barrier for holes is the channel's valence edge less the insulator's, and that for electrons is the insulator's conduction edge less the channel's. By our own rule, the glass's valence edge passes over one filled level for every 20 anions, which in oxides usually puts it 0.2 to 0.7 eV under the highest, and with nitrogen can put it further. Its conduction edge passes over up to as many empty levels that are spread over fewer than ten atoms.", "notes_on_the_results": {"why_null": "Most of this design's stacks have no gap, so charge can cross their interfaces and pin the line-up. The mean barriers are left null, as are those of each stack with no gap."}, "run_times": ["r²SCAN and HSE06 on the channel's crystal (8 atoms): 8 s on 16 vCPUs (Intel Xeon).", "melt, quench and vibrations of the glass with PET-MAD, 6 runs (115 atoms): 1,705 to 2,673 s each on 4 vCPUs (AMD EPYC).", "r²SCAN relaxation of the glass in the DFT code, 6 runs (115 atoms): 156 to 568 s each on 16 vCPUs (Intel Xeon).", "levels of the glass in the DFT code, once with HSE06 and twice with dielectric-dependent PBE0, 6 runs (115 atoms): 497 to 1,709 s each on 16 vCPUs (Intel Xeon).", "melt and quench of the insulator on the channel with PET-MAD, 10 runs (288 atoms): 1,103 to 1,946 s each on 16 vCPUs (AMD EPYC).", "r²SCAN relaxation of the stack in the DFT code, 10 runs (384 atoms): 198 to 537 s each on 16 vCPUs (AMD EPYC, Intel Xeon)."]}